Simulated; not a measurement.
{"formula": "Rb2NaMnF6", "space_group": "I4/mmm", "property": "Bader charges", "method": {"name": "r²SCAN+U (U = 1.7 eV on Mn), with Bader's analysis of the density", "program": "our DFT code", "known_error": "In our tests on over 100 crystals, our DFT code's and VASP's mean charges of an element differed by 0.01 e in the median, and by about 0.3 e at most, in perchlorates, where our DFT code's match a calculation with all the electrons."}, "notes": ["Sites are numbered by element in the order of the structure's list, and are given only where an element's atoms differ by 0.05 e or more.", "A Bader charge is not an oxidation state: in a salt it's usually smaller, and in an alloy it also counts how the atoms share the space.", "Our own script averages the atoms' charges, and gives any maximum of the density on a bond between two like atoms of a non-metal or metalloid to those atoms.", "The remaining notes are on the crystal's structure and ground state.", "In our tests on five chlorides and bromides, the gap in r²SCAN with a U was up to 1.5 eV too narrow. We have tested no fluoride, whose gap may be several eV too narrow.", "r²SCAN+U can choose the wrong magnetic order, or give one to a crystal that really has none."], "caution": "The crystal's structure or ground state is in some doubt; see the notes after the results.", "values": {"mean_charges_e": {"Rb": 0.91, "Na": 0.91, "Mn": 2.03, "F": -0.79}, "charges_of_unlike_sites_e": {"F1": -0.85, "F2": -0.76}, "mean_basin_volumes_Å3": {"Rb": 23.5, "Na": 7.8, "Mn": 7.4, "F": 14.7}}, "structure": {"cell": {"a": 5.879, "c": 8.704}, "sites": [["Rb", "4d", 0, 0.5, 0.25], ["Na", "2a", 0, 0, 0], ["Mn", "2b", 0, 0, 0.5], ["F", "4e", 0, 0, 0.2587], ["F", "8h", 0.2747, 0.2747, 0]], "relaxed_in": "r²SCAN+U (U = 1.7 eV on Mn)", "starting_structure": "a measured one from the Crystallography Open Database"}, "ground_state": {"method": "r²SCAN+U", "program": "our DFT code", "energy_above_hull_meV_per_atom": 0, "magnetic_order": "ferromagnetic", "kind_of_order_is_decided_in_this_method": false}, "notes_on_the_results": {"notes": ["The remaining notes are on the crystal's structure and ground state.", "The magnetic order is undecided, since the lowest states are too close to rank with confidence.", "The gap depends on the order: in r²SCAN+U and on the same k-points, another state, with opposed spins and no net moment, has a gap that is 0.16 eV wider."]}, "run_times": {"this_property": ["Our DFT code, r²SCAN+U single point with Bader charges (10 atoms, 432 k-points, spin-polarised): 37 s on 4 vCPUs (AMD EPYC)."]}}